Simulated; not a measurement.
{"defect": "Ge in place of Si", "place": "0.2 Å into the amorphous HfO₂ from interface 2, the first interface of SiO₂ with HfO₂", "stack": "HfO₂/SiO₂ on Si(001)", "series": ["Ge on the Si site of amorphous SiO₂ in a stack of HfO₂/SiO₂ on Si(001), by its depth at interface 2, the first interface of SiO₂ with HfO₂"], "model": "The clean cell has 289 atoms and is 10.9 × 10.9 Å in the plane. It repeats 16 Å of Si, 6 Å of amorphous SiO₂, 10 Å of amorphous HfO₂ and 6 Å of amorphous SiO₂, with no vacuum. The cell is a periodic stack of 16 Å of Si(001), at its own r²SCAN lattice in the plane, and 10 Å of amorphous HfO₂, of about 9.5 g/cm³, with 6 Å of amorphous SiO₂ between them on each side. The channel's two faces have 24 Si–O and 4 Si–H bonds, and 2 Si–Si between their own atoms. The film has just enough oxygen to close every shell. The learned potentials NEP89 and PET-MAD melted the film and cooled it over about 160 ps, with restraints that kept the faces' chosen bonds, the layers and a small dipole, and kept it from crystallising. It was chosen from several such quenches for a clean gap and a weak field in the channel, in r²SCAN. r²SCAN made and undid 24 defects in it, to let it settle, and relaxed its atoms and its period. A real interface has many local structures, and this is only one model.", "method": "Plane-wave PAW DFT in our DFT code, with waves that fade out about a cutoff of 510 eV and end at 561, the one k-point (¼, ¼, ¼) and 0.01 eV of Gaussian smearing. The meta-GGA r²SCAN and the screened hybrid HSE06 each relaxed all the atoms, at a fixed lattice. The learned potential PET-MAD, which knows no charge, relaxed 50 starts near this site and proposed 16 forms. Rough neutral single points, and then the relaxed states' orbitals, suggested which charges could be stable with the Fermi level between about -1.6 and 2.7 eV on HSE06's scale below. No charge past ±4 was tried, nor past ±2 in a cell that differs from the clean one only by an O atom or an added H. r²SCAN relaxed the likeliest forms, and some that were built by rule, with the charge 0 or −1. In each charge that it held, it also relaxed any new form among the lowest two that another learned potential found from those forms and 32 or more distortions. That search had two rounds, whose starts and forms are counted together, repeats included. The second had more and other distortions, and handed up to twice as many forms to r²SCAN. HSE06 relaxed the lowest of them and further starts, with the charge 0 or −1. Each charge's lowest state was then solved again, in every functional, with a free spin and a search for lower electronic states. A charge counts only if it stays at the defect. Its periodic images are removed by this study's own solution of Komsa and Pasquarello's model, with a Gaussian charge and a fitted dipole between layers of calculated permittivity, lined up at the far atoms. As a check, HSE06 relaxed each state again in a cell of twice the area, without that search. A layer's band edges are calculated apart, in the same functional on a k-mesh, and lined up by the potential at its inner atoms. They are the bulk material's, and lack a thin layer's confinement, though a monolayer's are those of the lone sheet. A crystal's have r²SCAN's shift from spin–orbit coupling, which nothing else has, and a glass's lie in the tails of its bands. No energy has vibrations or temperature.", "known_errors": "Against 10 measured levels of dangling bonds at Si and SiC under SiO₂, HSE06 was 0.58 eV off on average (28% of the gap). That failed our check, as it did no better between like cases than predicting no change. On Si its +1/0 levels were on average 0.31 eV too low (28%), and its 0/−1 levels 0.13 eV too high (12%). On SiC those of a C adatom over a second-layer C, which may not be the measured centre, were 2.01 eV too high (62%). Against 46 measured levels of main-group defects in bulk crystals, placed in the middle of such stacks' channels, HSE06 gave a value for 43, and was 0.13 eV off on average (7% of the gap). That missed our marks, but beat predicting no change between like cases. Against 24 measured levels of transition metals placed likewise, HSE06 was 0.18 eV off on average (13% of the gap). That passed our check. Against 9 measured levels in insulators, which are less surely assigned, HSE06 gave a value for 7, and was 0.54 eV off on average (8% of the insulator's calculated gap), mostly too low. That missed our marks, but beat predicting no change between like cases. Against 36 measured valence offsets at insulators, HSE06 was 0.73 eV off on average (36% of their size), mostly too low. That missed our marks, but beat predicting no change between like cases. HSE06's isotropic hyperfine couplings were a median of 22% from 9 measured ones. That missed our marks, but beat predicting no change between like cases. This stack's HSE06 barrier for holes from Si into amorphous SiO₂, as a mean over its interfaces, is 0.61 eV (14%) under the median of 4 laboratories' measurements. This stack's HSE06 barrier for holes from amorphous HfO₂ into amorphous SiO₂, as a mean over its interfaces, is 0.54 eV (53%) under the median of 2 laboratories' measurements. This stack's HSE06 barrier for electrons from the valence edge of Si into amorphous SiO₂, as a mean over its interfaces, is 0.63 eV (15%) under the median of 2 laboratories' measurements. A 4×4 k-mesh moved r²SCAN's formation energies of seven defects by up to 0.03 eV (about 1%) in a stack on Si that is 12 Å wide, and a Si vacancy's by 0.18 eV (about 5%) in one of 11 Å. The search for forms had one round unless the method says two, and it can miss a lower one, above all in a glass. After one round, a harder search put some charge over 0.1 eV lower in r²SCAN in 18 of 70 random defects, by 0.55 eV on average (19% of those formation energies) and up to 1.3. After two, a third round did so in 8 of 50 others, by 0.47 eV on average (23% of those formation energies) and up to 1.0. A state with fewer than two unpaired electrons had our DFT code's light search for lower electronic states, and its standard one lowered none of 180 such states. In 139 defects, VASP's r²SCAN levels on the same structures differed by 0.02 eV on average (0.8% of the first layer's HSE06 gap).", "notes": ["None of the other charges that were tried gave HSE06 a deep level in that range. This cell can't show a shallow level.", "The defect may have further levels in its own layer's wider gap, since a charge whose orbital lies in the bands of Si can't be kept on it here."], "conventions": "Edges, levels and orbitals count from each functional's own valence edge of Si, where that layer comes nearest to the defect. A formation energy has the Fermi level there, and exchanges atoms with Ge and Si. A solid element has its r²SCAN structure, a dense k-mesh, and no spin unless it's Cr, Mn, Fe, Co or Ni. Atoms keep their numbers in the clean stack. The near atoms' places count from the defect's centre, with z across the layers. Each is at its periodic image nearest that, so a bond may cross the cell's edge. An IAO charge is an atom's charge in our DFT code's intrinsic atomic orbitals.", "the_site_in_the_clean_stack_in_HSE06": {"atoms": [{"atom": "Si135", "bonds_angstrom": ["O 1.563", "O 1.609", "O 1.615", "O 1.705"], "bond_angles_degrees": [98.9, 108.4, 109.7, 111.4, 113.6, 114.3], "iao_charge": 1.75}]}, "band_edges_eV": {"HSE06": {"Si": {"valence": 0.0, "conduction": 1.13}, "amorphous SiO₂": {"valence": -3.5, "conduction": 3.97}, "amorphous HfO₂": {"valence": -3.2, "conduction": 2.36}}, "HISS": {"Si": {"valence": 0.0, "conduction": 1.41}, "amorphous SiO₂": {"valence": -4.02, "conduction": 4.52}, "amorphous HfO₂": {"valence": -3.62, "conduction": 2.73}}, "TASK": {"Si": {"valence": 0.0, "conduction": 1.0}, "amorphous SiO₂": {"valence": -3.25, "conduction": 5.24}, "amorphous HfO₂": {"valence": -2.93, "conduction": 2.39}}, "r²SCAN": {"Si": {"valence": 0.0, "conduction": 0.76}, "amorphous SiO₂": {"valence": -2.91, "conduction": 3.45}, "amorphous HfO₂": {"valence": -2.68, "conduction": 1.77}}, "G₀W₀ from HSE06, in the bulk crystal, on HSE06's scale, with no like correction to the defect's levels": {"known_error": "G₀W₀'s edges aren't shown to be better than the hybrids'. It has no vertex terms or vibrations, its gap of Si is 1.41 eV, or 26% over the 1.12 measured at room temperature, and a start from r²SCAN made seven crystals' gaps 6 to 15% narrower.", "Si": {"valence": -0.55, "conduction": 0.86}}}, "lowest held charges as the Fermi level rises through the gap of Si": {"HSE06": ["0"], "HISS": ["0"], "TASK": ["0"], "r²SCAN": ["0"]}, "charge_states": [{"charge": "0", "formation_energy_eV": {"HSE06": 3.76, "HISS": 4.0, "r²SCAN": 3.81}, "in_HSE06": {"net_spin_moment_mu_B": 0, "atoms": [{"atom": "Ge290", "bonds_angstrom": {"O264": 1.677, "O173": 1.722, "O143": 1.729, "O200": 1.865}, "bond_angles_degrees": [105.2, 105.6, 106.1, 110.8, 113.9, 115.4], "iao_charge": 1.6}, {"atom": "O173", "bonds_angstrom": {"Ge290": 1.722, "Hf140": 1.955}, "bond_angles_degrees": [146.2], "iao_charge": -0.79, "iao_charge_in_the_clean_stack": -0.85}, {"atom": "Hf208", "bonds_angstrom": {"O128": 2.061, "O286": 2.116, "O125": 2.134, "O277": 2.155, "O256": 2.169, "O200": 2.221, "O273": 2.245}, "iao_charge": 1.53, "iao_charge_in_the_clean_stack": 1.54}], "new_bonds_angstrom": {"O143–Ge290": 1.73, "O173–Ge290": 1.72, "O200–Ge290": 1.87, "O264–Ge290": 1.68}, "broken_bonds_angstrom": {"O173–Hf208": 3.02}, "largest_move_of_a_host_atom_angstrom": {"within 5 Å": 0.48, "beyond": 0.05}, "included_correction_for_periodic_images_eV": 0.0, "near_atoms_angstrom": {"Ge290": [0.0, 0.0, 0.0], "O264": [-1.59, 0.51, -0.11], "O173": [1.12, 1.04, -0.79], "O143": [0.2, -1.56, -0.72], "O200": [0.42, 0.1, 1.82], "O256": [-0.34, 2.71, 1.07], "Si271": [0.9, -2.86, -0.07], "O225": [0.84, -2.53, 1.57], "Hf216": [-2.29, 2.07, 0.94], "Hf208": [1.48, 2.04, 2.04], "O277": [2.9, 0.44, 1.81], "O139": [3.38, -0.56, -0.69], "O284": [-2.39, 0.65, 2.47], "Hf140": [2.99, 1.61, -0.93], "O183": [-2.57, -2.39, 0.94], "Hf255": [2.06, -1.26, 2.75], "O286": [2.39, 3.03, 0.4], "O128": [0.76, 1.57, 3.91], "O273": [0.76, 3.98, 2.91], "O125": [3.28, 2.96, 2.72]}}, "change of HSE06's formation energy in a cell of twice the area, eV": -0.01, "higher_forms_without_the_electronic_search": {"r²SCAN": [{"eV_higher": 0.45, "net_spin_moment_mu_B": 0, "new_bonds_angstrom": {"O139–Ge290": 1.89, "Hf140–O241": 2.14, "O143–Ge290": 1.77, "O163–Hf230": 2.03, "O165–Hf274": 2.29, "O173–Ge290": 1.75, "O200–Ge290": 1.82, "Hf208–O252": 2.14, "O252–Ge290": 2.06, "O264–Si269": 1.61}, "broken_bonds_angstrom": {"Hf136–O165": 2.94, "O139–Hf140": 3.8, "O158–Hf230": 3.51, "O163–Hf216": 3.56, "O173–Hf208": 3.79, "Hf176–O200": 3.14, "O252–Si269": 4.1}}]}}], "to_add_to_HSE06's_formation_energies_eV": {"with Si from amorphous SiO₂ that is in equilibrium with the element O": -8.58}, "charges_tried_and_not_held": {"HSE06": {"−1": "an electron lay in the stack's own empty states, wholly or in part"}, "r²SCAN": {"−1": "an electron lay in the stack's own empty states, wholly or in part"}}, "agreement_of_the_functionals": {"formation_energies_of_one_sign": "1 of 1"}, "run_times": ["r²SCAN relaxation in our DFT code, 8 runs (289 atoms): 156 to 2,493 s each on 16 vCPUs (AMD EPYC, Intel Xeon).", "search of the defect's forms with the learned potential PET-MAD, 2 runs (289 atoms): 398 to 423 s each on 16 vCPUs (AMD EPYC).", "r²SCAN single point with a search for lower states in our DFT code, 2 runs (289 atoms): 184 to 274 s each on 32 vCPUs (AMD EPYC).", "r²SCAN rough single points on the proposed forms in our DFT code, 3 runs (289 atoms): 181 to 336 s each on 16 vCPUs (Intel Xeon).", "relaxations with a learned potential, and not DFT, 2 runs (289 atoms): 6 to 16 s each on one shared H100.", "HSE06 relaxation in our DFT code, 3 runs (289 atoms): 481 to 2,691 s each on 32 vCPUs (AMD EPYC).", "HSE06 single point with a search for lower states in our DFT code, 2 runs (289 atoms): 74 to 76 s each on one H100.", "HISS single point with a search for lower states in our DFT code (289 atoms): 106 s on one H100.", "HISS single point with a search for lower states in our DFT code (289 atoms): 100 s on one H200.", "TASK single point with a search for lower states in our DFT code (289 atoms): 24 s on one H100.", "TASK single point with a search for lower states in our DFT code (289 atoms): 215 s on 32 vCPUs (AMD EPYC).", "HSE06 relaxation in our DFT code (578 atoms): 81 s on one H200.", "HSE06 relaxation in our DFT code (578 atoms): 84 s on one H100."]}